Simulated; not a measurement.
{"fragment": "N", "formula": "N", "face": "tetragonal MoSi₂(112)", "about": "Part of a network of reactions for the thermal atomic layer deposition of MoSi2 on itself. The slab was cut from the crystal at rev-vdW-DF2's lattice (a = 3.215, c = 7.867 Å), and is 8.3 Å thick, with its lowest 57% of atoms held and Si outermost. In rev-vdW-DF2 it had the lowest surface energy of 19 endings of 9 low-index faces that aren't polar, each in its smallest cell, at chemical potentials midway between those of the film's equilibria with its two neighbouring solids. In rev-vdW-DF2's tests of this slab with Cl, CO and an adatom, a finer k-mesh than the energies' moved an energy of adsorption by up to 0.02 eV (1.8%), a wider cell (where the site was the same) by 0.03 eV (2.3%), and more held layers by 0.09 eV (7.4%), where the percentages are of those energies' mean size. Its outer atoms shift off their symmetric places, in patterns that lie within 0.02 eV a cell of one another. The film is taken to be this form of the crystal, though it may grow in another, or be amorphous.", "method": "Plane-wave PAW DFT. rev-vdW-DF2 made the structures and vibrations, from starts that learned potentials proposed, and r²SCAN+rVV10, optB88-vdW and RPBE are single points on those structures. optB88-vdW is close kin to rev-vdW-DF2, so their agreement shows little, and RPBE has no dispersion, so it binds large fragments too weakly. A star marks what is adsorbed. Each fragment is alone in its cell on a clean face, where a film that grows is crowded and rough. Energies are electronic, with no zero-point energy unless they say so. The slab is Mo24Si60, with its lowest 48 atoms held, in a cell of 1.24 nm² by 22.5 Å, with a dipole correction. Its k-mesh is 2×2 shifted for structures and 3×3 for energies, which are extrapolated from a Gaussian smearing of 0.2 eV. Each energy had a search for lower electronic states. rev-vdW-DF2's also tested for a magnet, and the other methods have spin only where it found one. Free molecules and solids were relaxed in rev-vdW-DF2 too, in cells and meshes of their own, and each method has one cutoff for them and the slab. Atoms count as bonded within 1.22 times the sum of their covalent radii plus 0.1 Å, and hollows of different stacking aren't told apart. Wavenumbers are with the slab held still, so by the reduced mass the stretch of a bond to one of its atoms is too low, by up to about half where that atom is much the lighter.", "search": "The learned potential PET-MAD relaxed 32 starts, which were made by docking it at random sites. Another learned potential relaxed 48 more starts. DFT relaxed 2 of the proposed structures.", "known_errors": ["Against 9 binding energies of H, O and small molecules on Ru, Rh and Ir, derived from measurements, the mean absolute error was 0.33 eV (29% of the mean size) in rev-vdW-DF2, 0.49 (43%) in r²SCAN+rVV10, 0.33 (29%) in optB88-vdW and 0.29 (25%) in RPBE. In rev-vdW-DF2, all of them were too strong. RPBE's error is mostly that of NH₃ and two alkanes, which it binds too weakly or not at all. In rev-vdW-DF2, 7 differences between them of over 0.2 eV (0.61 on average) were 25% off, and 100% had the right sign. So rev-vdW-DF2 missed our pass mark (0.2 eV and 25%, with differences under 50% off and 85% right in sign). Trends between faces are barely tested. No measured case had a halogen, a precursor or a large ligand, or was on Mo or a compound.", "A random 75 early fragments were searched again, about three times as hard and from another seed. In rev-vdW-DF2 that found a state over 0.1 eV lower (3% of a mean formation energy) in 6 of them, by at most 0.8 eV. The larger ones among them had had about 50 to 65 starts on PET-MAD, where later ones have 112."], "formation_energy_eV": {"reaction": "NH3(g) → N* + 1.5 H2(g)", "rev-vdW-DF2": -0.11, "r²SCAN+rVV10": -0.03, "optB88-vdW": -0.22, "RPBE": 0.29, "range": "0.51 eV, 314% of their mean size (0.19 eV without RPBE)", "signs": "differ, but only by RPBE's"}, "in_rev-vdW-DF2": {"bonded": "N to 1 Mo and 2 Si", "bonds_to_the_slab_Å": {"N1–Si(s)": [1.71, 1.74], "N1–Mo(s)": [2.23]}, "bader_charge_e": -1.97, "work_function_eV": {"clean": 4.58, "with_it": 4.62}, "d_band_centre_of_the_bonded_atoms_when_clean_eV": -0.28, "largest_move_of_a_slab_atom_Å": 0.52, "wavenumbers_cm-1": "330 508 765", "poses_and_their_eV_above_it_on_the_structures_mesh": [["N to 1 Mo and 2 Si", 0.0], ["N to 3 Si", 0.57]], "structure_Å": "N1 0.00 0.00 0.49; Mo(s) -0.08 -1.51 -1.15; Si(s) -1.05 0.98 -0.45; Si(s) 1.69 0.04 0.11"}, "doubts": ["Some of these results are doubtful; see the notes after them."], "notes_on_the_results": {"doubts": ["It moves distant atoms of the slab by up to 0.46 Å, so its energy may include a change of the face itself."]}, "run_times": ["a search for a fragment's poses with the learned potential PET-MAD (85 atoms): 90 s on 16 vCPUs (AMD EPYC).", "relaxations with a learned potential, and not DFT (85 atoms): 5 s on one shared H100.", "rev-vdW-DF2 relaxation of a slab, 3 runs (84 to 85 atoms): 23 to 65 s each on 16 vCPUs (AMD EPYC).", "rev-vdW-DF2 single point on a slab, with a search for lower electronic states, 3 runs (84 to 85 atoms): 14 to 257 s each on 16 vCPUs (AMD EPYC).", "r²SCAN+rVV10 single point on a slab, with a search for lower electronic states, 2 runs (84 to 85 atoms): 67 to 118 s each on 16 vCPUs (AMD EPYC).", "optB88-vdW single point on a slab, with a search for lower electronic states, 2 runs (84 to 85 atoms): 36 to 42 s each on 16 vCPUs (AMD EPYC).", "RPBE single point on a slab, with a search for lower electronic states, 2 runs (84 to 85 atoms): 15 to 35 s each on 16 vCPUs (AMD EPYC).", "rev-vdW-DF2 force constants of an adsorbate by finite differences in the DFT code (85 atoms): 98 s on 16 vCPUs (AMD EPYC)."]}